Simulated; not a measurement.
{"formula": "TaS3", "space_group": "P2_1/m", "property": "effective masses", "method": {"name": "r²SCAN+rVV10 without spin–orbit coupling or phonons, as the bare bands' conductivity masses, averaged over each edge's carriers at 300 K", "program": "The DFT code and BoltzTraP2 26.3.1"}, "notes": ["A carrier's mass is the harmonic mean over directions.", "The distance to the next band is the least at one k-point, among the states within 0.1 eV of the edge.", "Coordinates of k are in the reciprocal axes of the conventional cell.", "The remaining notes are on the crystal's structure and ground state.", "A crystal with this formula and space group has been made, but this one began from another, predicted structure, and needn't have the same arrangement of atoms."], "caution": "Some of these results are doubtful; see the notes after them.", "values": {"electron_mass_mₑ": 0.73, "electron_masses_by_direction_mₑ": {"along b": 0.44, "at 7° from the normal to the bc plane": 0.76, "at 7° from c": 1.9}, "electron_mass_within_layers_mₑ": 0.63, "electron_density_of_states_mass_mₑ": 0.87, "effective_density_of_conduction_states_at_300_K_per_cm3": 2e+19, "conduction_bottom_at": "zone-boundary point k = (0.5, 0, 0)", "distance_to_the_next_conduction_band_eV": 0.65, "hole_mass_mₑ": 0.91, "hole_masses_by_direction_mₑ": {"at 2° from the normal to the ab plane": 0.55, "along b": 1.0, "at 2° from a": 2.2}, "hole_mass_within_layers_mₑ": 0.83, "hole_density_of_states_mass_mₑ": 2.6, "effective_density_of_valence_states_at_300_K_per_cm3": 1e+20, "valence_top_at": "near k = (0.33, 0.15, −0.13)", "distance_to_the_next_valence_band_eV": 0.32}, "structure": {"cell": {"a": 9.404, "b": 3.386, "c": 9.869, "beta": 107.43}, "sites": [["Ta", "2e", 0.0529, 0.25, 0.3294], ["Ta", "2e", 0.37, 0.25, 0.8078], ["S", "2e", 0.1157, 0.25, 0.6028], ["S", "2e", 0.4307, 0.25, 0.0896], ["S", "2e", 0.5901, 0.25, 0.3679], ["S", "2e", 0.7387, 0.25, 0.6007], ["S", "2e", 0.7983, 0.25, 0.1297], ["S", "2e", 0.9188, 0.25, 0.8396]], "relaxed_in": "r²SCAN+rVV10", "starting_structure": "a guess, made by putting other elements into another crystal's structure, and relaxing or resizing it with learned potentials"}, "ground_state": {"method": "r²SCAN+rVV10", "program": "dft", "energy_above_hull_meV_per_atom": 8, "magnetic_order": "none"}, "notes_on_the_results": {"notes": ["The gap of these bands, 0.14 eV, is well under HSE06's with spin–orbit coupling, 0.49, so their edges may be other states than the real ones, or have other shapes.", "The remaining notes are on the crystal's structure and ground state.", "The crystal lies 8 meV per atom above another structure of this formula, a measured one (COD 4514335) in space group P2_1/m too but with its atoms arranged differently.", "In r²SCAN+rVV10, a gap as narrow as this crystal's is often half the real one, or less."], "on_the_method": {"known_error": "These bands' gap is far from HSE06's, which our tests don't cover, and a light band's mass can then be off by a factor of two or more."}}, "run_times": {"this_property": ["r²SCAN+rVV10 single point with band energies, 7 runs (16 atoms, 84 k-points): from 6 s (bands at 1 k-point) to 23 s (bands at 320 k-points) on 16 vCPUs (AMD EPYC), summing to 1.7 min.", "BoltzTraP2, band interpolation and Boltzmann transport (16 atoms, 4 bands, 576 irreducible k-points): 23 s on 4 vCPUs (Intel Xeon).", "Together these used 29 vCPU-minutes."]}}